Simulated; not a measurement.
{"material": "amorphous SiO₂/largely crystalline HfO₂ with an oxide layer of 75% Pa and 25% V", "family": "dipole layers between amorphous silica and largely crystalline hafnia", "design": {"dopant": "V", "codopant": "Pa", "share": 75}, "added_cations_1e14_per_cm2": {"Pa": 5.44, "V": 1.81}, "method": "Learned potentials made this structure. NEP89 quenched the two films, and PET-MAD relaxed them, and then, with every mass set to 25 u, melted the middle of the stack at 5000 K, held it at 3200 K for 4.5 ps, cooled it to 1400 K in 9 ps and then to 100 K, and relaxed it. r²SCAN at 500 eV (PAW, Γ point, dipole correction) then relaxed it for up to 12 steps, towards 0.12 eV/Å. Atoms tagged 0 stayed where the potentials put them, and those tagged 2 moved as one body. The undoped stacks' and crystalline oxides' values were calculated beforehand in the DFT code, with the same PAW files. A threshold shift is the vacuum step of a blank, which is the same stack with a layer of HfO₂, less this stack's.", "check_against_measurements": "This method missed its check: for six elements, differences between mean shifts were 0.32 V off, where 0.25 was allowed and predicting no change gives 0.44. That supports a large change's direction, and not its size. The other quantities are unchecked. No measured shift was compared for Pa. No measured shift was compared for V.", "limits": "There is no silicon channel, gate metal or fixed charge, and the layer was put at the interface by hand. The potentials have no explicit long-range electrostatics. PET-MAD's energies favour large dipoles more than r²SCAN's do, so it probably exaggerates differences between layers. The slab's free faces can set its gap. The melt's height is fixed by an assumed volume for each oxide, which the added thickness mostly repeats.", "note": "This is one small glass. Its step scatters from glass to glass by 0.6 to 1.2 V, depending on the layer, so only the mean of many is a prediction. A state's shares are as the DFT code divides it among the atoms, and another division would give other shares.", "zero_of_the_shifts": "The blank only adds HfO₂ to HfO₂, which should shift nothing, yet its vacuum step lies 0.26 ± 0.05 V from that of the stack with no layer, for an unknown cause. So the zero of these shifts is unsure by about that much, and those from the blank were mostly more negative than the measured ones.", "threshold_shift_of_all_cells_V": {"mean": -0.267, "standard_error": 0.06, "cells": 127, "mean_from_the_stack_with_no_layer": -0.001}, "r2SCAN": {"vacuum_step_hafnia_less_silica_eV": -1.591, "slab_gap_eV": 2.698, "highest_filled_state_shares": {"Si": 0.0, "O": 0.95, "Hf": 0.05, "Pa": 0.0, "V": 0.0}, "lowest_empty_state_shares": {"Si": 0.0, "O": 0.14, "Hf": 0.01, "Pa": 0.71, "V": 0.13}, "threshold_shift_V": -0.204, "largest_force_left_eV_per_angstrom": 0.079, "dopants": {"Pa": {"effective_coordination_number": 5.35, "oxygen_bond_angstrom": 2.169, "share_of_its_oxygens_on_Si": 0.26, "share_of_its_oxygens_on_Hf": 0.74}, "V": {"effective_coordination_number": 3.65, "oxygen_bond_angstrom": 1.693, "share_of_its_oxygens_on_Si": 0.38, "share_of_its_oxygens_on_Hf": 0.25}}, "Si_O_Si_bridges": 41, "oxygens_on_one_Si": 14, "O_O_bonds": 0}, "structure_from_the_learned_potentials": {"cell_angstrom": [10.5, 10.5, 30.0], "elements": "Si O O Si O O Si O O O O O O O O O O O Si Si O Si O O O O Si Si O O Si O O Si Si O Si O Si Si O O O O Si Si O O O O O O O Si Si O O O Si Si Si O O Si O O O Si O O O Si O O O O Hf O O O O Hf O O O O Hf O O O O O O Hf O Hf O O Hf O O O O Hf Hf Hf Hf Hf O Hf Hf Hf Hf O Hf Hf Hf O Hf O O O O Hf O Hf O O O O O O O O O O Hf O O Hf O Hf O O O O O O O O O Pa V O O O Pa O Pa Pa O O Pa O O O O O Pa V O O", "tags": "0010011010001101100100001001101110110010011110000110110111001001011101011112112111121122221212222122122211212111212211221112211122121222112221121111111111111111111111111111", "positions_angstrom": [[9.808, 4.388, 6.177], [6.827, 3.411, 7.971], [0.314, 5.148, 15.407], [0.954, 9.727, 6.625], [6.502, 7.398, 5.629], [4.909, 6.696, 10.058], [2.979, 4.482, 9.349], [2.878, 5.903, 8.533], [8.428, 7.249, 9.986], [0.759, 0.532, 5.639], [5.803, 4.938, 6.181], [9.678, 7.114, 7.633], [5.904, 1.943, 15.19], [7.769, 2.32, 12.114], [9.866, 4.404, 7.792], [3.196, 8.48, 9.44], [8.01, 9.189, 14.13], [4.779, 7.23, 7.466], [6.358, 0.833, 6.613], [6.722, 9.415, 13.144], [8.28, 4.0, 5.783], [10.03, 7.358, 6.07], [0.396, 3.266, 5.685], [7.738, 0.859, 7.512], [6.081, 4.417, 10.456], [0.888, 8.255, 5.944], [6.811, 3.658, 6.375], [10.331, 9.846, 10.511], [3.078, 9.779, 11.875], [4.859, 0.7, 7.329], [0.039, 4.288, 9.254], [3.531, 0.983, 14.607], [2.676, 8.136, 20.777], [3.263, 0.778, 7.763], [5.826, 3.325, 9.273], [3.425, 4.761, 10.897], [3.914, 7.117, 8.809], [10.159, 9.804, 7.647], [6.499, 1.469, 11.577], [6.037, 6.415, 6.824], [4.265, 3.652, 8.79], [5.488, 6.869, 15.126], [6.11, 1.899, 10.053], [1.569, 3.722, 9.192], [5.043, 1.17, 14.07], [0.844, 1.93, 6.49], [7.196, 6.24, 7.983], [6.655, 10.052, 5.632], [10.175, 5.834, 5.503], [10.458, 1.986, 12.437], [0.169, 5.739, 9.935], [2.39, 1.992, 7.053], [1.268, 10.496, 10.231], [2.787, 9.884, 10.253], [7.415, 8.677, 6.026], [6.212, 7.941, 12.758], [9.628, 3.423, 10.276], [3.454, 0.614, 9.379], [9.21, 0.554, 8.159], [8.287, 7.394, 8.401], [9.957, 7.026, 10.557], [6.299, 2.237, 5.768], [8.869, 8.301, 5.382], [9.383, 5.047, 14.636], [10.222, 1.77, 7.689], [5.219, 5.623, 12.629], [6.867, 10.388, 11.844], [4.93, 5.409, 11.054], [7.6, 8.695, 7.668], [9.17, 0.241, 9.744], [2.43, 9.941, 7.293], [5.159, 6.968, 13.534], [6.307, 6.281, 17.484], [6.107, 3.626, 17.268], [6.243, 8.115, 20.474], [6.179, 9.081, 24.607], [6.012, 4.675, 19.039], [3.659, 7.581, 13.434], [2.681, 9.084, 24.609], [9.834, 5.55, 20.978], [2.802, 3.442, 17.022], [9.778, 9.399, 19.027], [9.22, 1.312, 15.652], [4.426, 6.678, 22.605], [9.672, 0.217, 20.883], [7.973, 8.204, 18.706], [4.424, 2.681, 24.181], [9.678, 6.642, 24.566], [0.928, 9.403, 22.796], [2.678, 3.829, 24.618], [0.809, 0.26, 18.969], [6.175, 1.388, 24.552], [8.043, 5.33, 19.214], [2.678, 0.018, 23.075], [0.92, 1.433, 22.596], [6.18, 0.019, 23.079], [4.424, 1.428, 22.595], [4.34, 5.991, 18.904], [9.679, 0.023, 23.082], [9.679, 9.086, 24.613], [8.24, 0.16, 18.618], [4.429, 9.401, 22.79], [7.928, 1.432, 22.599], [4.43, 7.935, 24.185], [0.872, 1.561, 20.507], [9.856, 4.28, 19.359], [0.925, 2.681, 24.186], [2.556, 9.645, 19.319], [6.173, 3.829, 24.608], [1.022, 6.893, 20.486], [7.951, 6.904, 20.466], [9.8, 8.364, 13.498], [7.931, 7.935, 24.186], [0.821, 5.65, 18.754], [6.176, 5.269, 23.085], [2.676, 5.27, 23.091], [4.464, 7.132, 20.576], [9.387, 6.599, 17.157], [0.928, 7.937, 24.191], [9.676, 1.39, 24.556], [4.294, 3.41, 19.126], [8.331, 4.179, 15.524], [3.457, 0.507, 18.223], [9.678, 5.272, 23.092], [7.931, 6.681, 22.604], [4.517, 7.33, 17.039], [9.682, 2.841, 20.762], [6.142, 8.854, 16.893], [7.929, 4.155, 22.799], [7.932, 9.404, 22.793], [2.619, 5.534, 20.824], [2.678, 6.642, 24.562], [9.734, 8.029, 20.536], [2.674, 1.387, 24.547], [0.927, 4.156, 22.804], [6.181, 6.639, 24.556], [6.366, 9.577, 18.901], [2.849, 6.099, 16.99], [4.423, 4.152, 22.793], [7.926, 2.683, 24.186], [9.675, 3.832, 24.618], [2.707, 4.584, 18.719], [2.485, 0.336, 20.928], [0.924, 6.684, 22.608], [3.2, 8.617, 15.989], [1.311, 3.216, 19.443], [8.817, 2.902, 18.248], [5.253, 1.793, 12.593], [9.456, 4.382, 13.152], [0.179, 8.34, 9.975], [6.078, 5.67, 20.924], [4.272, 2.078, 17.265], [0.008, 0.134, 15.812], [5.482, 10.069, 14.017], [6.35, 0.164, 20.699], [0.969, 7.711, 14.566], [0.92, 6.876, 16.525], [1.128, 8.218, 18.698], [7.878, 1.628, 20.314], [2.827, 9.391, 14.042], [9.953, 6.958, 12.145], [0.518, 10.055, 14.253], [7.656, 2.409, 16.533], [4.36, 8.565, 18.79], [9.829, 9.661, 12.013], [9.929, 9.208, 16.769], [1.336, 0.744, 16.432], [6.033, 1.008, 17.919], [7.687, 7.479, 16.401], [9.374, 3.035, 12.002], [8.798, 6.612, 14.548], [6.638, 3.155, 20.208]]}, "structure_after_r2SCAN": {"cell_angstrom": [10.5, 10.5, 30.0], "elements": "Si O O Si O O Si O O O O O O O O O O O Si Si O Si O O O O Si Si O O Si O O Si Si O Si O Si Si O O O O Si Si O O O O O O O Si Si O O O Si Si Si O O Si O O O Si O O O Si O O O O Hf O O O O Hf O O O O Hf O O O O O O Hf O Hf O O Hf O O O O Hf Hf Hf Hf Hf O Hf Hf Hf Hf O Hf Hf Hf O Hf O O O O Hf O Hf O O O O O O O O O O Hf O O Hf O Hf O O O O O O O O O Pa V O O O Pa O Pa Pa O O Pa O O O O O Pa V O O", "tags": "0010011010001101100100001001101110110010011110000110110111001001011101011112112111121122221212222122122211212111212211221112211122121222112221121111111111111111111111111111", "positions_angstrom": [[9.808, 4.388, 6.177], [6.827, 3.411, 7.971], [0.345, 5.391, 15.32], [0.954, 9.727, 6.625], [6.502, 7.398, 5.629], [4.909, 6.71, 10.054], [2.983, 4.484, 9.349], [2.878, 5.903, 8.533], [8.463, 7.252, 9.986], [0.759, 0.532, 5.639], [5.803, 4.938, 6.181], [9.678, 7.114, 7.633], [5.872, 2.106, 15.046], [7.784, 2.413, 12.084], [9.866, 4.404, 7.792], [3.193, 8.488, 9.429], [7.98, 9.269, 14.068], [4.779, 7.23, 7.466], [6.358, 0.833, 6.613], [6.718, 9.511, 13.051], [8.28, 4.0, 5.783], [10.03, 7.358, 6.07], [0.396, 3.266, 5.685], [7.738, 0.859, 7.512], [6.081, 4.427, 10.452], [0.888, 8.255, 5.944], [6.811, 3.658, 6.375], [10.333, 9.877, 10.447], [3.079, 9.848, 11.822], [4.859, 0.7, 7.329], [0.061, 4.31, 9.237], [3.53, 1.102, 14.511], [2.658, 8.456, 20.537], [3.263, 0.778, 7.763], [5.827, 3.346, 9.256], [3.432, 4.77, 10.896], [3.914, 7.117, 8.809], [10.159, 9.804, 7.647], [6.537, 1.547, 11.513], [6.037, 6.415, 6.824], [4.265, 3.652, 8.79], [5.553, 7.061, 15.002], [6.145, 1.914, 9.99], [1.579, 3.718, 9.188], [5.032, 1.271, 13.952], [0.844, 1.93, 6.49], [7.196, 6.24, 7.983], [6.655, 10.052, 5.632], [10.175, 5.834, 5.503], [10.481, 2.071, 12.425], [0.217, 5.764, 9.908], [2.39, 1.992, 7.053], [1.268, 10.535, 10.186], [2.782, 9.904, 10.201], [7.415, 8.677, 6.026], [6.226, 8.048, 12.607], [9.638, 3.463, 10.266], [3.467, 0.638, 9.371], [9.21, 0.554, 8.159], [8.287, 7.394, 8.401], [10.008, 7.056, 10.518], [6.299, 2.237, 5.768], [8.869, 8.301, 5.382], [9.429, 5.224, 14.531], [10.222, 1.77, 7.689], [5.23, 5.701, 12.605], [6.913, 10.476, 11.768], [4.933, 5.421, 11.041], [7.6, 8.695, 7.668], [9.156, 0.271, 9.734], [2.43, 9.941, 7.293], [5.18, 7.097, 13.419], [6.344, 6.577, 17.317], [6.087, 3.881, 17.004], [6.224, 8.442, 20.243], [6.171, 9.42, 24.353], [6.021, 4.937, 18.801], [3.694, 7.73, 13.358], [2.672, 9.423, 24.354], [9.842, 5.874, 20.73], [2.739, 3.689, 16.816], [9.756, 9.716, 18.782], [9.115, 1.488, 15.358], [4.417, 7.018, 22.35], [9.663, 0.537, 20.62], [7.94, 8.536, 18.463], [4.416, 3.02, 23.926], [9.669, 6.982, 24.311], [0.919, 9.742, 22.541], [2.669, 4.168, 24.364], [0.8, 0.557, 18.716], [6.167, 1.727, 24.297], [8.033, 5.628, 19.015], [2.67, 0.357, 22.821], [0.911, 1.772, 22.341], [6.171, 0.358, 22.824], [4.415, 1.767, 22.341], [4.349, 6.247, 18.671], [9.67, 0.362, 22.827], [9.671, 9.425, 24.359], [8.219, 0.485, 18.377], [4.42, 9.74, 22.535], [7.92, 1.771, 22.345], [4.421, 8.274, 23.931], [0.853, 1.859, 20.266], [9.838, 4.584, 19.145], [0.917, 3.02, 23.931], [2.546, 9.954, 19.072], [6.164, 4.168, 24.354], [1.014, 7.208, 20.246], [7.92, 7.229, 20.222], [9.81, 8.456, 13.41], [7.922, 8.274, 23.932], [0.819, 5.94, 18.507], [6.167, 5.608, 22.83], [2.668, 5.609, 22.837], [4.45, 7.436, 20.328], [9.386, 6.881, 16.992], [0.92, 8.276, 23.936], [9.667, 1.729, 24.302], [4.281, 3.654, 18.828], [8.376, 4.355, 15.404], [3.516, 0.754, 17.968], [9.669, 5.612, 22.838], [7.922, 7.02, 22.349], [4.51, 7.557, 16.863], [9.66, 3.157, 20.547], [6.105, 9.109, 16.673], [7.92, 4.494, 22.544], [7.923, 9.743, 22.539], [2.611, 5.854, 20.57], [2.67, 6.981, 24.307], [9.719, 8.343, 20.269], [2.665, 1.726, 24.292], [0.918, 4.495, 22.549], [6.172, 6.978, 24.302], [6.319, 9.905, 18.655], [2.821, 6.336, 16.806], [4.415, 4.491, 22.539], [7.917, 3.022, 23.931], [9.667, 4.171, 24.363], [2.698, 4.844, 18.492], [2.486, 0.671, 20.659], [0.915, 7.023, 22.353], [3.132, 8.813, 15.891], [1.283, 3.522, 19.23], [8.761, 3.187, 18.092], [5.254, 1.875, 12.475], [9.512, 4.511, 13.067], [0.203, 8.376, 9.923], [6.064, 5.993, 20.661], [4.233, 2.36, 16.986], [-0.041, 0.389, 15.554], [5.472, 10.173, 13.906], [6.344, 0.501, 20.436], [1.039, 7.933, 14.414], [0.917, 7.141, 16.414], [1.117, 8.504, 18.449], [7.873, 1.945, 20.085], [2.779, 9.51, 13.929], [10.07, 7.035, 12.107], [0.543, 10.247, 14.056], [7.638, 2.609, 16.37], [4.347, 8.826, 18.576], [9.785, 9.713, 11.93], [9.905, 9.448, 16.519], [1.234, 1.082, 16.201], [6.053, 1.339, 17.667], [7.684, 7.768, 16.238], [9.396, 3.118, 11.983], [8.818, 6.775, 14.428], [6.618, 3.466, 20.017]]}, "run_times": ["melt and quench of 2 cells with the learned potential PET-MAD, 64 runs (172 atoms): 1,989 to 6,439 s each on 4 vCPUs (AMD EPYC, Intel Xeon).", "r²SCAN relaxation, 128 runs (172 atoms): 423 to 2,079 s each on 16 vCPUs (AMD EPYC, Intel Xeon).", "HSE06 single point, 4 runs (172 atoms): 623 to 1,666 s each on 16 vCPUs (AMD EPYC, Intel Xeon)."]}